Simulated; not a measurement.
{"material": "amorphous Fe₈₅B₁₀C₅", "nominal_atomic_percent": {"B": 10.0, "C": 5.0, "Fe": 85.0}, "how_its_cells_were_made": "The learned potential PET-OMat-S 1.0 cooled 4 melts of about 100 atoms (starting temperature 2300 to 2500 K) at 64 to 69 K/ps, with its pressure corrected to DFT's, to 45% of their starting temperature, and then to 300 K in a few ps. VASP, in r²SCAN at one k-point, with collinear spin from a ferromagnetic start, then relaxed each glass's atoms and volume at 0 K. So fast a quench leaves more disorder than a real glass has, and the composition may really crystallise or unmix.", "cell": "Number 4 of 4. One cell's values scatter about the glass's.", "atoms_in_the_cell": {"B": 10, "C": 5, "Fe": 85}, "structure": {"method": "A learned potential's quench, relaxed in r²SCAN by VASP.", "cubic_cell_side_angstrom": 10.317, "positions_angstrom": {"B": [[1.38, 3.29, 1.81], [2.29, 7.39, 9.6], [5.78, 5.39, 4.33], [2.78, 1.5, 3.82], [5.96, 1.1, 1.11], [10.02, 0.39, 4.37], [3.23, 10.32, 6.53], [9.58, 7.5, 7.97], [0.44, 6.37, 4.23], [7.62, 1.92, 6.03]], "C": [[6.35, 9.33, 5.96], [7.77, 0.52, 9.01], [2.09, 9.09, 4.12], [3.98, 3.19, 7.01], [1.05, 4.29, 8.97]], "Fe": [[8.65, 6.77, 4.85], [4.0, 1.45, 0.15], [0.67, 6.17, 8.82], [1.41, 0.25, 7.34], [6.15, 9.17, 8.94], [0.04, 8.45, 4.18], [2.46, 4.22, 7.57], [6.6, 5.7, 6.2], [6.76, 7.87, 0.71], [0.15, 4.33, 6.98], [5.61, 4.16, 2.67], [8.5, 8.81, 9.01], [5.82, 3.1, 0.63], [0.66, 4.89, 0.65], [8.64, 2.16, 4.26], [3.32, 9.29, 8.5], [4.65, 7.84, 2.28], [3.97, 5.68, 3.18], [7.58, 0.17, 7.11], [0.98, 9.98, 2.57], [8.07, 2.2, 0.18], [6.34, 9.77, 2.71], [8.56, 8.33, 2.43], [5.14, 0.13, 7.14], [2.87, 6.47, 1.2], [6.28, 0.7, 4.88], [2.77, 6.84, 7.59], [4.92, 9.66, 0.65], [9.46, 3.44, 2.16], [2.12, 5.49, 5.29], [2.9, 5.33, 9.55], [2.57, 8.88, 0.79], [6.0, 1.37, 9.12], [4.72, 1.76, 2.76], [2.24, 8.43, 6.01], [6.26, 3.11, 4.72], [4.43, 7.49, 9.7], [7.69, 4.76, 1.03], [9.06, 6.78, 10.19], [2.27, 7.4, 3.48], [5.3, 5.56, 0.51], [5.86, 2.65, 7.05], [8.28, 2.35, 8.04], [3.31, 1.63, 7.98], [1.69, 0.32, 5.0], [8.26, 3.9, 6.11], [9.38, 6.0, 2.6], [6.38, 7.9, 4.57], [7.84, 4.55, 3.72], [3.48, 9.93, 2.96], [3.48, 3.92, 1.33], [9.0, 0.56, 2.49], [6.86, 4.2, 8.89], [2.38, 1.5, 1.78], [7.17, 2.26, 2.46], [4.24, 6.75, 5.26], [0.13, 1.74, 0.78], [0.81, 8.61, 8.81], [4.82, 5.47, 7.86], [10.23, 4.29, 4.59], [0.61, 7.45, 1.42], [0.37, 6.77, 6.4], [7.68, 7.98, 6.83], [4.34, 9.26, 5.03], [4.27, 4.3, 5.46], [8.58, 5.72, 7.78], [9.39, 3.98, 9.45], [9.72, 0.53, 8.8], [1.42, 5.15, 2.83], [7.54, 10.2, 0.56], [1.88, 2.73, 5.78], [9.98, 9.47, 0.57], [2.06, 2.99, 10.03], [9.88, 9.23, 6.6], [1.76, 0.48, 9.79], [6.75, 6.46, 2.68], [9.85, 1.56, 6.19], [2.9, 3.49, 3.62], [4.43, 3.47, 9.11], [0.74, 2.37, 8.22], [8.23, 9.62, 4.71], [5.14, 7.86, 7.12], [6.69, 6.7, 8.86], [0.68, 2.08, 3.51], [4.07, 1.66, 5.38]]}}, "density": {"method": "The volume that VASP's r²SCAN gave after the learned potential's quench.", "known_error": "Against 31 measured amorphous metals it was 3% high on average, and its root-mean-square error in a change was 9%.", "g_per_cm3": 7.43}}